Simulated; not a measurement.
{"formula": "Rb2Na3ReO6", "space_group": "C2/m", "property": "point defect", "of": {"defect": "Ba on Rb's site"}, "method": {"name": "HSE06 supercell at one k-point, with the atoms held where r²SCAN left them after a search in PBEsol, and corrected for its size", "program": "VASP 6.6.1, with our DFT code for the band gap and the permittivities, and pydefect 0.10.1 for the correction"}, "notes": ["Charges from +1 to −1 were calculated, in a supercell of 48 atoms whose images lie 9.6 Å apart. There, at one mean-value k-point, away from Γ, VASP relaxed ten defect structures with PBEsol, and then, with r²SCAN, the best at each charge that the defect held. A relaxation stops, often at its first step in the second functional, once it is predicted to gain under 4 meV more in the first or 8 meV in the second, and that gain is counted. One that runs out of steps may have up to 50 meV left. The size correction (after Kumagai and Oba) uses a static permittivity of 10.0 to 17.6 by axis.", "Only the nearest neighbours are listed, so longer bonds may be left out.", "The remaining notes are on the crystal's structure and ground state.", "The gap in r²SCAN is typically 20 to 30% too narrow, by our tests."], "caution": "Some of these results are doubtful; see the notes after them.", "structure": {"cell": {"a": 5.78, "b": 10.392, "c": 6.466, "beta": 115.15}, "sites": [["Rb", "4g", 0, 0.3251, 0], ["Na", "2a", 0, 0, 0], ["Na", "4h", 0, 0.1659, 0.5], ["Re", "2d", 0, 0.5, 0.5], ["O", "4i", 0.3033, 0, 0.6673], ["O", "8j", 0.2179, 0.371, 0.6952]], "relaxed_in": "r²SCAN", "starting_structure": "a calculated one from the Open Quantum Materials Database"}, "values": {"host_band_gap_eV": 3.54, "stable_charges": [1, 0], "further_charges_may_be_stable": true, "transition_levels": [{"charges": "+1/0", "above_valence_band_eV": null, "below_conduction_band_eV": null}]}, "ground_state": {"method": "r²SCAN", "program": "our DFT code", "energy_above_hull_meV_per_atom": 43, "magnetic_order": "none"}, "notes_on_the_results": {"notes": ["VASP then ran HSE06 on two of the defect's structures and on the perfect cell, with the atoms held. Those are the states that were stable in r²SCAN or might become so, and the hybrid hasn't tested any other charge. The valence-band top is the perfect cell's highest level, moved by r²SCAN's step from its k-point to the true top, and the gap of 3.5 eV is HSE06's by our DFT code. These values leave out spin–orbit coupling, which narrows the ground state's gap by 0.05 eV.", "As the Fermi level rises through the gap, the defect's charge goes from +1 to 0. (+1/0) isn't settled: at a charge of 0, the study in r²SCAN, with self-interaction taken out, traps its electron, and the hybrid binds it less than that study does, and by under 0.6 eV if at all, on a structure from that study. It isn't known whether the defect can turn negative.", "Counting from the valence-band top, the study from r²SCAN's energies, in the same gap, has (+1/0) at 2.56 eV. That study's energy at a charge of 0 isn't plain r²SCAN's, whose self-interaction tends to spread a carrier. The trapped electron's energy is taken from its orbital, as calculated in the same structure without that carrier.", "At a charge of +1, it has 6 O at 2.59 to 2.70 Å, where Rb had 6 O at 2.67 to 2.82 Å.", "With self-interaction taken out, the study in r²SCAN traps an electron 0.98 eV from the conduction-band bottom, at a charge of 0. Methods can differ by half an eV or more on such a carrier, even on one structure.", "At a charge of −1 the extra electrons spread widely from each of the search's usual starting structures that settled in PBEsol, whose conduction band lies too low. A DX centre isn't ruled out.", "These further numbers aren't settled. A state at a charge of 0 isn't counted, since a carrier is bound less than in r²SCAN with its self-interaction taken out. If it is counted, then by HSE06's own states, at +1 and 0, (+1/0) lies 0.59 eV below the conduction-band bottom.", "No starting structure put a second electron into the first one's distortion, so a state with two may lie lower than any here, which would deepen its level or add one.", "HSE06 often makes so wide a gap too narrow, by a few tenths of an eV or, in the widest, by over 2 eV, so levels may lie further from one edge or both than is given, and one just inside the true gap may be missed."], "on_the_method": {"known_error": "Twenty donors' levels were 0.13 eV from measured ones on average, but the eight deeper than 0.1 eV were 0.3 off and the worst 1.2."}}, "run_times": {"this_property": ["Our DFT code, r²SCAN single point (12 atoms, 4×4×4 k-mesh): 11 s on 4 vCPUs (Intel Xeon).", "Our DFT code, HSE06 single point (12 atoms, 4×4×4 k-mesh): 22 s on 16 vCPUs (AMD EPYC).", "Our DFT code, r²SCAN single point with band energies (12 atoms, 5×5×5 k-mesh, bands at 4 k-points): 13 s on 4 vCPUs (Intel Xeon).", "Our DFT code, r²SCAN DFPT Γ-point phonons, permittivity and Born charges with their ground state (12 atoms, 100 k-points, further k-points of its own for the field's response): 41 s on 16 vCPUs (Intel Xeon).", "pydefect, finite-size charge corrections, 14 runs: 2 to 3 s each on 4 vCPUs, summing to 33 s.", "Its runs, timed or not, include those on the perfect crystal, and the semilocal search for the defect's structures."]}}